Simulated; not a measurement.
{"formula": "BaRuIrSi2", "space_group": "I-4m2", "property": "Mössbauer parameters", "of": {"nucleus": "99Ru"}, "method": {"name": "r²SCAN", "program": "dft", "known_error": "In our tests its isomer shifts missed 11 measured ones by 0.06 mm/s on average, of a range of 1.9."}, "notes": ["The parameters are for atoms at rest. Velocities are for the γ ray of 89.4 keV. The coupling is eQVzz, for the excited level's tabulated quadrupole moment Q of +231 mb (Stone, IAEA, INDC(NDS)-0833, 2021).", "The isomer shift is against Ru metal, from the density at the nucleus by a straight line that is fitted to the measured shifts of 11 sites. Four of those are complex ions, which we calculated in salts of our own choice. We haven't compared this nucleus's calculated couplings with measured ones.", "Spin–orbit coupling is left out, which can move the gradients at and beside Ir. In our tests it moved some heavy elements' by next to nothing, and Bi's in Bi₂Se₃ by over half."], "values": {"sites": {"Ru": {"isomer_shift_mm_per_s": -0.39, "quadrupole_coupling_mm_per_s": 0.32, "Vzz_1e21_V_per_m2": 4.08, "asymmetry": 0, "Vzz_axis": "along c"}}}, "structure": {"cell": {"a": 4.206, "c": 11.516}, "sites": [["Ba", "2a", 0, 0, 0], ["Ru", "2c", 0, 0.5, 0.25], ["Ir", "2d", 0, 0.5, 0.75], ["Si", "4e", 0, 0, 0.3431]], "relaxed_in": "r²SCAN", "starting_structure": "a calculated one from the Alexandria database"}, "ground_state": {"method": "r²SCAN", "program": "dft", "energy_above_hull_meV_per_atom": 19, "magnetic_order": "none"}, "notes_on_the_results": {"notes": ["By Löwdin's projections, Ru's d orbitals hold 7.56 electrons, and dxy + dx²−y² − (dxz + dyz)/2 − dz² is −0.29, with z along the axis of Vzz. These counts move charge from anions to cations, so they compare only between sites with like neighbours, and to about 0.03 electron. A positive imbalance makes Vzz more positive, but uneven p orbitals, which aren't counted, often outweigh it."]}, "run_times": {"this_property": ["r²SCAN single point with electric field gradients, 2 runs (5 atoms): 26 s (1,944 k-points) and 45 s (4,000 k-points) on 4 vCPUs (AMD EPYC).", "r²SCAN single point (5 atoms, 864 k-points): 16 s on 4 vCPUs (AMD EPYC).", "Together these used 5.8 vCPU-minutes."]}}